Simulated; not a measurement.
{"formula": "C12H18N4Se2", "space_group": "C2/c", "property": "effective masses", "method": {"name": "r²SCAN+rVV10 without spin–orbit coupling or phonons, as the bare bands' conductivity masses, averaged over each edge's carriers at 300 K", "program": "The DFT code and BoltzTraP2 26.3.1", "known_error": "We have no test on crystals of molecules, whose masses depend strongly on the functional, and whose real carriers often hop as small polarons."}, "notes": ["A carrier's mass is the harmonic mean over directions.", "The distance to the next band is the least at one k-point, among the states within 0.1 eV of the edge.", "Coordinates of k are in the reciprocal axes of the conventional cell.", "The remaining notes are on the crystal's structure and ground state.", "In a crystal of molecules, the gap in r²SCAN+rVV10 was typically 35 to 45% narrower than by G₀W₀ in our tests."], "structure": {"cell": {"a": 11.343, "b": 8.747, "c": 14.084, "beta": 106.63}, "sites": [["C", "8f", 0.0406, 0.131, 0.1206], ["C", "8f", 0.0499, 0.4309, 0.6374], ["C", "8f", 0.0616, 0.4914, 0.5392], ["C", "8f", 0.078, 0.1491, 0.6306], ["C", "8f", 0.1129, 0.2286, 0.8768], ["C", "8f", 0.115, 0.0737, 0.8812], ["H", "8f", 0.0161, 0.4989, 0.8374], ["H", "8f", 0.0421, 0.2011, 0.4024], ["H", "8f", 0.0936, 0.1414, 0.0674], ["H", "8f", 0.0986, 0.1671, 0.1934], ["H", "8f", 0.1082, 0.3978, 0.0537], ["H", "8f", 0.1227, 0.4159, 0.5128], ["H", "8f", 0.1385, 0.4349, 0.6943], ["H", "8f", 0.1831, 0.3118, 0.8766], ["H", "8f", 0.1873, -0.0085, 0.8864], ["N", "8f", 0.0024, 0.0265, 0.623], ["N", "8f", 0.0062, 0.2736, 0.6302], ["Se", "8f", 0.2431, 0.145, 0.6405]], "relaxed_in": "r²SCAN+rVV10", "starting_structure": "a measured one from the Crystallography Open Database"}, "values": {"electron_mass_mₑ": 2.2, "electron_masses_by_direction_mₑ": {"at 16° from a": 1.4, "at 16° from the normal to the ab plane": 2.9, "along b": 3.9}, "electron_density_of_states_mass_mₑ": 2.3, "effective_density_of_conduction_states_at_300_K_per_cm3": 8.7e+19, "conduction_bottom_at": "zone-boundary point k = (1, 0, 0)", "distance_to_the_next_conduction_band_eV": 0.0, "hole_mass_mₑ": 2.3, "hole_masses_by_direction_mₑ": {"at 19° from c": 1.4, "at 19° from the normal to the bc plane": 3.0, "along b": 4.1}, "hole_density_of_states_mass_mₑ": 2.3, "effective_density_of_valence_states_at_300_K_per_cm3": 8.7e+19, "valence_top_at": "Γ", "distance_to_the_next_valence_band_eV": 0.11}, "ground_state": {"method": "r²SCAN+rVV10", "program": "dft", "energy_above_hull_meV_per_atom": 154, "magnetic_order": "none"}, "notes_on_the_results": {"notes": ["The remaining notes are on the crystal's structure and ground state.", "Its volume ends 7% smaller than in the measured structure from which it began. The calculation leaves out thermal and zero-point expansion."]}, "run_times": {"this_property": ["r²SCAN+rVV10 single point with band energies, 6 runs (72 atoms, 16 k-points): from 15 s (bands at 24 k-points) to 2.9 min (bands at 188 k-points) on 16 vCPUs, summing to 8.2 min.", "BoltzTraP2, band interpolation and Boltzmann transport (72 atoms, 7 bands, 565 irreducible k-points): 14 s on 4 vCPUs (AMD EPYC).", "Together these used 2.2 vCPU-hours."]}}